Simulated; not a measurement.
{"formula": "RbO3", "space_group": "P2_1/c", "property": "surface energy and band edges", "of": {"face": "(0 1 0)", "termination": "O, with O at 0.85 Å and Rb2O2 at 1.12 Å beneath it as cut"}, "method": {"name": "r²SCAN on a slab, with HSE06 for the band edges that are marked so", "program": "dft", "known_error": "Magnets with a gap are untested, and on ten faces of other crystals ionisation energies were on average 0.8 eV too low in r²SCAN and 0.4 eV off in HSE06, and up to 1.7 and 1.1 too low."}, "notes": ["The slab was started in the crystal's magnetic order, and no other was tried at the face.", "The band edges are the crystal's own, and leave out the face's states in the gap.", "The cut breaks 16.9 Rb–O (2.94 to 3.12 Å) bonds per nm², for the two new faces together.", "The slab's atoms weren't shaken in DFT, so any distortion that orders the orbitals at the face may have been missed. In our tests with a U on six faces whose ions have a choice of orbitals, shaking lowered two surface energies, by 12 and 23%.", "The slab is bare and stoichiometric. A learned potential (PET-OMat) chose its cut and starting positions, from which r²SCAN relaxed it, with its middle held. A reconstruction may have been missed.", "The remaining notes are on the crystal's structure and ground state.", "r²SCAN can choose the wrong magnetic order, or give one to a crystal that really has none."], "caution": "The crystal's structure or ground state is in some doubt; see the notes after the results.", "structure": {"cell": {"a": 6.426, "b": 5.964, "c": 8.756, "beta": 122.49}, "sites": [["Rb", "4e", 0.2267, 0.2443, 0.0851], ["O", "4e", 0.0955, 0.5627, 0.7901], ["O", "4e", 0.2828, 0.7057, 0.8885], ["O", "4e", 0.3201, 0.7493, 0.5525]], "relaxed_in": "r²SCAN", "starting_structure": "a calculated one from the Materials Project", "slab": {"atoms": 48, "thickness_A": 17.9, "surface_cell": {"a": 6.43, "b": 7.58, "gamma": 76.9}}}, "values": {"surface_energy_J_per_m2": 0.18, "ionisation_energy_eV": 5.3, "electron_affinity_eV": 3.65, "ionisation_energy_hse06_eV": 6.35, "electron_affinity_hse06_eV": 3.08, "gap_at_face_eV": 1.28, "filled_surface_states_above_valence_top_eV": 0.37, "tensile_surface_stress_averaged_over_directions_N_per_m": 0.2, "outer_atoms_move_out_from_slab_middle_A": {"O": -0.04}}, "ground_state": {"method": "r²SCAN", "program": "dft", "energy_above_hull_meV_per_atom": 42, "magnetic_order": "antiferromagnetic"}, "notes_on_the_results": {"notes": ["The remaining notes are on the crystal's structure and ground state.", "Where a spin is spread over several atoms, as here, the gap in r²SCAN was typically about half of HSE06's in our tests."]}, "run_times": {"this_property": ["The learned potential PET-OMat, first guess at the structure, which DFT may not use (16 atoms): 13 s on 4 vCPUs (AMD EPYC).", "The learned potential PET-OMat, screening and relaxations of candidate slabs, 3 runs (at most 96 atoms): from 90 s (1 face) to 5.9 min (13 faces) on 16 vCPUs, summing to 9.1 min.", "r²SCAN single point, 16 runs (spin-polarised): from 12 s (16 atoms, 60 k-points) to 11 min (48 atoms, 90 k-points, cell with vacuum) on 16 vCPUs (AMD EPYC), summing to 20 min.", "r²SCAN single point, 2 runs (spin-polarised): 24 s (16 atoms, 48 k-points) and 24 s (32 atoms, 4 k-points, cell with vacuum) on 4 vCPUs (AMD EPYC).", "r²SCAN relaxation in a fixed cell, 8 runs (9 k-points, spin-polarised, cell with vacuum): from 35 s (32 atoms, 7 steps) to 78 s (48 atoms, 8 steps) on 16 vCPUs, summing to 8.0 min.", "r²SCAN single point with band energies, 4 runs (48 atoms, spin-polarised, cell with vacuum): from 86 s (12 k-points, bands at 20 k-points) to 1.9 min (12 k-points, bands at 29 k-points) on 16 vCPUs (AMD EPYC), summing to 6.7 min.", "r²SCAN single point with band energies (16 atoms, 24 k-points, bands at 1 k-point, spin-polarised): 20 s on 4 vCPUs (Intel Xeon).", "HSE06 single point with band energies (16 atoms, 24 k-points, bands at 4 k-points, spin-polarised): 34 s on 16 vCPUs (AMD EPYC).", "HSE06 single point, 4 runs (32 atoms, spin-polarised, cell with vacuum): from 50 s (4 k-points) to 87 s (6 k-points) on 16 vCPUs (AMD EPYC), summing to 4.2 min.", "Together these used 13 vCPU-hours.", "These runs were for 5 cuts of its faces together."]}}